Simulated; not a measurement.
{"material": "SrVO₃ on GaSb(001)", "family": "metallic compounds on III–V and II–VI semiconductors", "design": {"semiconductor": "GaSb", "face": "(001)", "contact": "SrVO3"}, "name": "SrVO₃ on GaSb(001)", "semiconductor": "GaSb", "semiconductor_face": "(001)", "contact": "SrVO3", "contact_structure": "relaxed from COD 1512117", "contact_space_group": "Pm-3m", "spin": "none, so any magnetic order is left out", "terminating_element": null, "segregated_element": null, "method": "Periodic cells of alternating semiconductor and contact, each with two interfaces and its own orientation of the contact, which takes the strain. The learned potential PET-MAD chose each cell's endings and arrangement. Our DFT code then relaxed all but the semiconductor's middle in r²SCAN (PAW, 480 eV). A barrier joins r²SCAN's Fermi level to the bulk's HSE06 band edges through the electrostatic potential in that middle, with spin–orbit coupling in the valence edge. It and the interface energy are means of the cell's two interfaces. The interface energy is against the bulk semiconductor and the strained contact, whose strain energy is the learned potential's, at the chemical potentials given, and against the pure element for any added atoms. A relaxation has settled once its forces are under 0.12 eV/Å and the next step promises under 0.03 eV, or once they are under 0.35 eV/Å and two steps have gained under 0.03 eV.", "check_against_measurements": {"summary": "This method failed its comparison with measurements on such contacts. Against 47 published barriers of cleanly laid contacts on III–V crystals, nearly all pure metals and two on an antimony-covered face, it was 0.30 eV off (root mean square), and 0.19 eV too low on average. The difference between two contacts on one crystal was 0.22 eV off, which is worse than the 0.17 eV of predicting none, though the difference between two semiconductors under one metal did beat that. These compounds, the ordered alloys and interface energies are unchecked. So these values are this method's, and aren't known to be a real contact's.", "properties": {}}, "notes": ["every interface is clean and at 0 K; the search lets the outer 3 to 4 Å of each crystal mix, which for a reactive metal can take up most or all of the contact, as that may be only 11 Å thick", "the search is short and can miss the lowest arrangement, and the barriers have no image lowering or band bending", "the k-mesh is shifted to leave out the zone's centre, so states at a band's very edge aren't sampled; a negative barrier means that the Fermi level lies in the band, and its size is rough", "VASP supplied the band edges' small steps from the k-mesh to the true extrema, and the spin–orbit shift"], "caution": "Some of these results are doubtful; see the notes after them.", "electron_barrier_eV": 0.46, "hole_barrier_eV": 0.07, "hse06_band_gap_eV": 0.54, "interface_energy_J_per_m2": -0.4, "values_are": "means over the cells", "cells_without_a_result": 0, "barrier_standard_error_eV": 0.18, "barrier_standard_error_is": "from the difference between a cell's two interfaces", "chemical_potentials_against_the_elements_eV": {"Ga": -0.23, "Sb": -0.23, "Sr": -5.05, "V": -5.05, "O": -1.68}, "cells": [{"contact_face": "(100)", "contact_strains_percent": [1.3, 1.3], "area_angstrom2": 75.2, "formula": "Ga36O52Sb32Sr15V11", "electron_barrier_eV": 0.46, "hole_barrier_eV": 0.07, "interface_energy_J_per_m2": -0.4, "rough_electron_barriers_at_the_semiconductors_upper_and_lower_faces_from_the_field_in_its_middle_eV": [0.29, 0.64], "k_mesh": [4, 4, 1], "largest_force_eV_per_angstrom": 0.107, "relaxation_settled": true, "thickest_mixed_layer_angstrom": 3.3, "contact_atoms": 78, "contact_atoms_over_3.6_angstrom_from_the_semiconductors": 48, "structure_from_the_learned_potential": {"lattice_angstrom": [[8.672, 0.0, 0.0], [0.0, 8.672, 0.0], [-1.409, 3.867, 38.504]], "species": ["O", "O", "O", "Sr", "O", "Sr", "Sr", "Sr", "O", "Sr", "O", "O", "Ga", "Ga", "O", "O", "O", "O", "O", "Ga", "Ga", "Sb", "Sb", "Sb", "Sb", "Ga", "Ga", "Ga", "Ga", "Sb", "Sb", "Sb", "Sb", "Ga", "Ga", "Ga", "Ga", "Sb", "Sb", "Sb", "Sb", "Ga", "Ga", "Ga", "Ga", "Sb", "Sb", "Sb", "Sb", "Ga", "Ga", "Ga", "Ga", "Sb", "Sb", "Sb", "Sb", "Ga", "Ga", "Ga", "Ga", "Sb", "Sb", "Sb", "Sb", "Ga", "Ga", "Ga", "Ga", "Sb", "Sb", "Sb", "Sb", "Ga", "Ga", "Ga", "Ga", "O", "Sb", "Sb", "Sb", "O", "Ga", "Sb", "O", "Ga", "Ga", "Ga", "O", "O", "O", "O", "O", "O", "O", "V", "Sr", "Sr", "Sr", "Sr", "Sr", "O", "O", "O", "O", "O", "V", "V", "V", "V", "V", "O", "O", "O", "O", "O", "O", "O", "O", "O", "O", "O", "O", "O", "O", "O", "Sr", "Sr", "Sr", "Sr", "Sr", "V", "V", "V", "V", "V", "O", "O", "O", "O", "O", "O", "O", "O", "O", "O"], "cartesian_positions_angstrom": [[1.3, 1.011, -14.453], [5.213, 2.856, -14.442], [6.546, 8.275, -14.415], [5.845, 5.489, -14.364], [8.415, 4.527, -14.303], [0.519, 7.248, -14.389], [7.644, 2.034, -14.229], [2.257, 3.708, -14.356], [2.915, 6.278, -14.189], [3.883, 0.513, -13.885], [3.182, 2.351, -12.625], [7.83, 6.448, -12.587], [3.083, 6.329, -12.333], [8.544, 4.716, -12.334], [0.31, 2.899, -12.267], [4.857, 6.105, -12.205], [2.507, 8.008, -11.916], [1.724, 5.248, -11.62], [6.956, 4.6, -11.218], [1.87, 2.3, -11.422], [6.444, 6.46, -11.313], [6.473, 0.147, -10.223], [2.151, 8.77, -10.078], [2.115, 4.295, -9.775], [6.546, 3.471, -9.617], [4.408, 8.753, -8.576], [8.539, 8.522, -8.61], [4.448, 4.548, -8.454], [8.611, 4.308, -8.249], [4.338, 6.656, -6.899], [4.307, 2.246, -6.954], [-0.015, 6.519, -6.868], [0.041, 2.019, -6.903], [6.504, 2.168, -5.366], [6.504, 6.504, -5.366], [2.168, 2.168, -5.366], [2.168, 6.504, -5.366], [6.504, 4.336, -3.833], [6.504, 8.672, -3.833], [2.168, 4.336, -3.833], [2.168, 8.672, -3.833], [0.0, 0.0, -2.3], [0.0, 4.336, -2.3], [4.336, 0.0, -2.3], [4.336, 4.336, -2.3], [0.0, 2.168, -0.766], [0.0, 6.504, -0.766], [4.336, 2.168, -0.766], [4.336, 6.504, -0.766], [2.168, 6.504, 0.766], [2.168, 2.168, 0.766], [6.504, 6.504, 0.766], [6.504, 2.168, 0.766], [2.168, 8.672, 2.3], [2.168, 4.336, 2.3], [6.504, 8.672, 2.3], [6.504, 4.336, 2.3], [4.336, 4.336, 3.833], [4.336, 0.0, 3.833], [0.0, 4.336, 3.833], [0.0, 0.0, 3.833], [4.336, 6.504, 5.366], [4.336, 2.168, 5.366], [0.0, 6.504, 5.366], [0.0, 2.168, 5.366], [6.527, 2.106, 6.899], [6.495, 6.541, 6.946], [2.136, 2.198, 6.886], [2.186, 6.486, 6.898], [2.215, 0.013, 8.353], [6.434, 4.289, 8.405], [1.976, 4.344, 8.475], [6.581, 0.016, 8.541], [4.221, 3.766, 9.761], [4.317, 0.374, 9.942], [0.177, 8.695, 10.031], [8.422, 4.321, 10.11], [4.34, 2.131, 10.608], [4.255, 6.702, 11.319], [0.735, 2.252, 11.466], [0.273, 6.426, 11.707], [6.098, 0.804, 12.961], [6.043, 7.549, 13.016], [5.012, 2.566, 13.232], [7.736, 6.902, 13.214], [1.48, 4.487, 13.305], [7.767, 1.654, 13.363], [3.408, 6.985, 13.822], [6.674, 2.878, 14.318], [2.638, 5.413, 14.387], [3.727, 1.96, 14.569], [2.389, 8.385, 14.528], [1.259, 3.131, 14.595], [5.104, 7.247, 14.613], [0.071, 0.837, 14.734], [1.794, 1.4, 14.817], [4.453, 0.434, 16.447], [0.871, 7.504, 16.493], [6.066, 5.885, 16.52], [7.795, 2.51, 16.539], [2.678, 4.158, 16.553], [1.88, 1.451, 16.538], [8.611, 5.084, 16.65], [6.957, 8.374, 16.661], [5.206, 3.489, 16.723], [3.436, 6.719, 16.748], [5.204, 3.201, 18.447], [1.796, 1.493, 18.534], [7.024, 8.461, 18.38], [3.526, 6.699, 18.487], [8.699, 4.979, 18.417], [3.49, 2.378, 18.461], [8.715, 0.656, 18.43], [5.231, 7.581, 18.525], [1.732, 5.84, 18.515], [6.998, 4.124, 18.554], [4.327, 5.038, 18.614], [0.899, 3.248, 18.405], [6.097, 1.527, 18.39], [2.611, 8.49, 18.493], [7.841, 6.744, 18.557], [5.188, 3.18, 20.35], [1.766, 1.526, 20.399], [6.986, 8.551, 20.393], [3.42, 6.83, 20.42], [8.75, 4.967, 20.408], [2.625, 4.147, 20.404], [7.785, 2.43, 20.383], [4.391, 0.648, 20.393], [0.904, 7.567, 20.388], [6.116, 5.852, 20.373], [5.173, 3.364, 22.38], [1.752, 1.554, 22.291], [6.962, 8.484, 22.24], [3.498, 6.722, 22.372], [8.712, 4.985, 22.322], [3.448, 2.382, 22.347], [8.683, 0.674, 22.254], [5.299, 7.64, 22.203], [1.782, 5.86, 22.396], [6.908, 4.132, 22.198], [4.345, 5.012, 22.116], [0.894, 3.233, 22.271], [6.095, 1.539, 22.35], [2.613, 8.49, 22.379], [7.85, 6.743, 22.241]]}, "structure_relaxed_in_r2scan": {"lattice_angstrom": [[8.672, 0.0, 0.0], [0.0, 8.672, 0.0], [-1.421, 3.861, 38.498]], "species": ["O", "O", "O", "Sr", "O", "Sr", "Sr", "Sr", "O", "Sr", "O", "O", "Ga", "Ga", "O", "O", "O", "O", "O", "Ga", "Ga", "Sb", "Sb", "Sb", "Sb", "Ga", "Ga", "Ga", "Ga", "Sb", "Sb", "Sb", "Sb", "Ga", "Ga", "Ga", "Ga", "Sb", "Sb", "Sb", "Sb", "Ga", "Ga", "Ga", "Ga", "Sb", "Sb", "Sb", "Sb", "Ga", "Ga", "Ga", "Ga", "Sb", "Sb", "Sb", "Sb", "Ga", "Ga", "Ga", "Ga", "Sb", "Sb", "Sb", "Sb", "Ga", "Ga", "Ga", "Ga", "Sb", "Sb", "Sb", "Sb", "Ga", "Ga", "Ga", "Ga", "O", "Sb", "Sb", "Sb", "O", "Ga", "Sb", "O", "Ga", "Ga", "Ga", "O", "O", "O", "O", "O", "O", "O", "V", "Sr", "Sr", "Sr", "Sr", "Sr", "O", "O", "O", "O", "O", "V", "V", "V", "V", "V", "O", "O", "O", "O", "O", "O", "O", "O", "O", "O", "O", "O", "O", "O", "O", "Sr", "Sr", "Sr", "Sr", "Sr", "V", "V", "V", "V", "V", "O", "O", "O", "O", "O", "O", "O", "O", "O", "O"], "cartesian_positions_angstrom": [[1.324, 1.031, -14.441], [5.192, 2.826, -14.429], [6.6, 8.318, -14.399], [5.859, 5.506, -14.353], [8.408, 4.528, -14.326], [0.517, 7.286, -14.357], [7.655, 2.04, -14.235], [2.282, 3.696, -14.325], [2.928, 6.289, -14.19], [3.894, 0.501, -13.881], [3.201, 2.332, -12.615], [7.839, 6.426, -12.586], [3.095, 6.325, -12.327], [8.558, 4.706, -12.333], [0.346, 2.902, -12.31], [4.866, 6.097, -12.204], [2.513, 8.0, -11.91], [1.738, 5.235, -11.627], [6.956, 4.566, -11.251], [1.882, 2.292, -11.415], [6.457, 6.418, -11.293], [6.459, 0.089, -10.243], [2.128, 8.763, -10.075], [2.085, 4.274, -9.748], [6.512, 3.447, -9.652], [4.411, 8.738, -8.571], [8.506, 8.518, -8.602], [4.45, 4.555, -8.459], [8.54, 4.342, -8.256], [4.333, 6.648, -6.892], [4.29, 2.244, -6.963], [-0.018, 6.531, -6.853], [0.059, 2.039, -6.927], [6.504, 2.168, -5.366], [6.504, 6.504, -5.366], [2.168, 2.168, -5.366], [2.168, 6.504, -5.366], [6.504, 4.336, -3.833], [6.504, 8.672, -3.833], [2.168, 4.336, -3.833], [2.168, 8.672, -3.833], [0.0, 0.0, -2.3], [0.0, 4.336, -2.3], [4.336, 0.0, -2.3], [4.336, 4.336, -2.3], [0.0, 2.168, -0.766], [0.0, 6.504, -0.766], [4.336, 2.168, -0.766], [4.336, 6.504, -0.766], [2.168, 6.504, 0.766], [2.168, 2.168, 0.766], [6.504, 6.504, 0.766], [6.504, 2.168, 0.766], [2.168, 8.672, 2.3], [2.168, 4.336, 2.3], [6.504, 8.672, 2.3], [6.504, 4.336, 2.3], [4.336, 4.336, 3.833], [4.336, 0.0, 3.833], [0.0, 4.336, 3.833], [0.0, 0.0, 3.833], [4.336, 6.504, 5.366], [4.336, 2.168, 5.366], [0.0, 6.504, 5.366], [0.0, 2.168, 5.366], [6.534, 2.111, 6.903], [6.495, 6.552, 6.949], [2.134, 2.215, 6.874], [2.189, 6.497, 6.888], [2.239, 0.031, 8.339], [6.427, 4.3, 8.409], [1.99, 4.359, 8.462], [6.593, 0.025, 8.569], [4.214, 3.743, 9.756], [4.325, 0.376, 9.952], [0.226, 8.717, 10.022], [8.452, 4.33, 10.051], [4.318, 2.122, 10.603], [4.178, 6.714, 11.318], [0.695, 2.29, 11.459], [0.296, 6.412, 11.714], [6.095, 0.813, 12.903], [5.995, 7.574, 13.006], [5.003, 2.57, 13.235], [7.664, 6.834, 13.127], [1.532, 4.45, 13.319], [7.758, 1.664, 13.365], [3.416, 6.976, 13.871], [6.659, 2.869, 14.32], [2.707, 5.359, 14.371], [3.721, 1.924, 14.556], [2.369, 8.357, 14.562], [1.259, 3.133, 14.602], [5.11, 7.264, 14.626], [0.067, 0.84, 14.712], [1.809, 1.387, 14.838], [4.466, 0.427, 16.473], [0.866, 7.511, 16.525], [6.083, 5.888, 16.54], [7.772, 2.503, 16.548], [2.688, 4.153, 16.57], [1.878, 1.461, 16.556], [8.602, 5.115, 16.647], [6.938, 8.394, 16.67], [5.243, 3.499, 16.732], [3.417, 6.696, 16.75], [5.18, 3.181, 18.461], [1.787, 1.486, 18.545], [7.054, 8.456, 18.406], [3.55, 6.695, 18.492], [8.709, 4.952, 18.418], [3.516, 2.384, 18.471], [8.702, 0.652, 18.455], [5.213, 7.564, 18.522], [1.724, 5.826, 18.52], [7.028, 4.135, 18.562], [4.331, 5.025, 18.616], [0.906, 3.246, 18.393], [6.093, 1.533, 18.415], [2.611, 8.496, 18.495], [7.833, 6.773, 18.57], [5.219, 3.204, 20.36], [1.771, 1.536, 20.412], [6.954, 8.55, 20.414], [3.401, 6.806, 20.406], [8.756, 4.975, 20.412], [2.623, 4.157, 20.417], [7.765, 2.44, 20.399], [4.39, 0.647, 20.408], [0.917, 7.55, 20.393], [6.124, 5.844, 20.388], [5.144, 3.362, 22.387], [1.723, 1.552, 22.291], [6.988, 8.491, 22.255], [3.52, 6.746, 22.382], [8.721, 4.986, 22.322], [3.477, 2.412, 22.363], [8.675, 0.68, 22.258], [5.259, 7.626, 22.206], [1.778, 5.86, 22.393], [6.926, 4.146, 22.207], [4.351, 5.01, 22.118], [0.899, 3.24, 22.277], [6.093, 1.55, 22.36], [2.62, 8.49, 22.384], [7.854, 6.751, 22.242]]}}], "notes_on_the_results": {"notes": ["the chemical potentials given are in the middle of the range that the two crystals allow; the search could add or remove atoms at those, as if from a reservoir, and the interface energy includes what that gained; had the two crystals been their only source, with pure elements left over, the same cells would give about 4.4 J/m², or less if those elements reacted in turn", "at hole barriers under −0.07 eV the Fermi level is inside r²SCAN's own valence band, whose holes may hold the barrier up", "in its cell the two crystals have mixed, so the interface isn't abrupt: the barrier there is that of the mixed layer found, and not of the contact's own crystal and face, and the interface energy includes the heat of that reaction, as far as this thin cell and short search let it go", "the calculated gap is 0.2 to 0.4 eV narrower than the measured one"]}, "run_times": ["structure search with the learned potential PET-MAD (146 atoms): 1,078 s on 16 vCPUs (AMD EPYC).", "r²SCAN relaxation in our DFT code (146 atoms): 231 s on 16 vCPUs (AMD EPYC).", "r²SCAN single point in our DFT code (146 atoms): 1,449 s on 16 vCPUs (Intel Xeon)."]}